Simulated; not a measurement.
{"formula": "Sc12GaAl3", "space_group": "P4/mmm", "property": "plasma frequency and Fermi velocity", "method": {"name": "r²SCAN", "program": "The DFT code and BoltzTraP2 26.3.1", "known_error": "In our tests on 28 metals, its plasma frequencies missed the measured ones by 13% in the median and were mostly too high, most of all in the magnets Fe and FeSn, at 1.7 and 2.6 times the measured."}, "notes": ["BoltzTraP2 interpolated the bands from 1012 irreducible k-points. The sums over the Fermi surface are at 300 K, without spin–orbit coupling. The plasma frequency is Drude's, unscreened. All electrons are taken to have one mean free path λ, which isn't calculated. Correlations that make electrons heavier are left out.", "These are the figures of the magnetic order that is given, and can change much with that order.", "The remaining notes are on the crystal's structure and ground state.", "r²SCAN can give a metal moments that are too large, or that the real one lacks, and can choose the wrong order."], "values": {"plasma_frequency_eV": 2.72, "rms_fermi_velocity_1e5_m_per_s": 2.93, "resistivity_times_mean_free_path_1e-16_ohm_m2": 21.7, "lowest_plasma_frequency_eV": 2.63, "highest_plasma_frequency_eV": 2.77, "resistivity_times_mean_free_path_along_best_axis_1e-16_ohm_m2": 20.9, "resistivity_times_mean_free_path_along_worst_axis_1e-16_ohm_m2": 23.5, "spin_polarisation_of_current_percent": 18}, "structure": {"cell": {"a": 4.428, "c": 17.714}, "sites": [["Sc", "1a", 0, 0, 0], ["Sc", "1b", 0, 0, 0.5], ["Sc", "2g", 0, 0, 0.2484], ["Sc", "4i", 0, 0.5, 0.1232], ["Sc", "4i", 0, 0.5, 0.3744], ["Ga", "1c", 0.5, 0.5, 0], ["Al", "1d", 0.5, 0.5, 0.5], ["Al", "2h", 0.5, 0.5, 0.2488]], "relaxed_in": "r²SCAN", "starting_structure": "a calculated one from the Alexandria database"}, "ground_state": {"method": "r²SCAN", "program": "dft", "energy_above_hull_meV_per_atom": 40, "magnetic_order": "ferromagnetic"}, "notes_on_the_results": {"notes": ["The plasma frequency is 2.77 eV in the ab plane and 2.63 along c, with a root mean square of 2.72.", "The resistivity times λ is 20.9 × 10⁻¹⁶ Ω m² in the ab plane and 23.5 along c, with a harmonic mean of 21.7.", "The mean plasma frequency is 2.09 eV for the majority spin and 1.74 eV for the minority spin, which add in squares. In these sums the two spins have 0.56 and 0.15 states per eV and atom, with root-mean-square velocities of 2.54 and 4.07 × 10⁵ m/s. With one relaxation time, the current's spin polarisation is 18%, in favour of the majority spin."]}, "run_times": {"this_property": ["r²SCAN single point with band energies, 10 runs (16 atoms, 676 k-points, spin-polarised): from 39 s (bands at 40 k-points) to 98 s (bands at 506 k-points) on 16 vCPUs (AMD EPYC), summing to 11 min.", "BoltzTraP2, band interpolation and Boltzmann transport, 5 runs (16 atoms, 26 bands): from 4 s (40 irreducible k-points) to 19 s (1,012 irreducible k-points) on 4 vCPUs (AMD EPYC), summing to 44 s.", "Together these used 3.1 vCPU-hours."]}}